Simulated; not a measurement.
{"formula": "NaS2", "space_group": "I-42d", "property": "surface energy and band edges", "of": {"face": "(0 0 1)", "termination": "Na, with 2 S at 1.43 Å and 2 S at 2.07 Å beneath it as cut"}, "method": {"name": "r²SCAN on a slab, with HSE06 for the band edges that are marked so", "program": "dft", "known_error": "In our tests on ten faces, ionisation energies were on average 0.4 eV off in HSE06 and 0.8 in r²SCAN, and up to 1.1 and 1.7 too low (MgO), and seven faces' affinities 0.3 and 0.4 eV off on average, and up to 0.9 and 1.2; the surface energy is untested."}, "notes": ["The band edges are the crystal's own, and leave out the face's states in the gap.", "The cut isn't flat, but goes round some atoms.", "The cut breaks 21.6 Na–S (2.83 to 3.53 Å) bonds per nm², for the two new faces together.", "The slab is bare and stoichiometric. A learned potential (PET-OMat) chose its cut and starting positions, from which r²SCAN relaxed it, with its middle held. A reconstruction may have been missed.", "The remaining notes are on the crystal's structure and ground state.", "The gap in r²SCAN is typically 20 to 30% too narrow, by our tests."], "structure": {"cell": {"a": 9.622, "c": 11.714}, "sites": [["Na", "8c", 0, 0, 0.1747], ["Na", "8d", 0.2708, 0.25, 0.125], ["S", "16e", 0.0325, 0.2531, 0.2968], ["S", "16e", 0.1171, 0.6468, 0.6483]], "relaxed_in": "r²SCAN", "starting_structure": "a measured one from the Crystallography Open Database", "slab": {"atoms": 72, "thickness_A": 17.6, "surface_cell": {"a": 9.62, "b": 9.62, "gamma": 90.0}}}, "values": {"surface_energy_J_per_m2": 0.28, "ionisation_energy_eV": 4.58, "electron_affinity_eV": 2.29, "ionisation_energy_hse06_eV": 5.03, "electron_affinity_hse06_eV": 1.94, "gap_at_face_eV": 2.15, "filled_surface_states_above_valence_top_eV": 0.14, "tensile_surface_stress_averaged_over_directions_N_per_m": 0.1, "outer_atoms_move_out_from_slab_middle_A": {"Na": -0.34}}, "ground_state": {"method": "r²SCAN", "program": "dft", "energy_above_hull_meV_per_atom": 0, "magnetic_order": "none"}, "notes_on_the_results": {"notes": ["Another cut of this face gives 0.29 J/m²."]}, "run_times": {"this_property": ["The learned potential PET-OMat, first guess at the structure, which DFT may not use (24 atoms): 10 s on 4 vCPUs (AMD EPYC).", "The learned potential PET-OMat, screening and relaxations of candidate slabs, 4 runs (at most 128 atoms): from 2.0 min (1 face) to 8.6 min (13 faces) on 16 vCPUs (AMD EPYC), summing to 15 min.", "r²SCAN relaxation in a fixed cell, 3 runs (48 atoms, 4 k-points, cell with vacuum): from 49 s (5 steps) to 57 s (6 steps) on 4 vCPUs, summing to 2.6 min.", "r²SCAN relaxation in a fixed cell (72 atoms, 4 k-points, cell with vacuum, 7 steps): 2.1 min on 16 vCPUs (Intel Xeon).", "r²SCAN single point, 2 runs (48 atoms, 9 k-points, cell with vacuum): 14 to 15 s each on 16 vCPUs (AMD EPYC).", "r²SCAN single point, 4 runs: from 21 s (24 atoms, 45 k-points) to 76 s (48 atoms, 9 k-points, cell with vacuum) on 4 vCPUs, summing to 2.5 min.", "r²SCAN single point (72 atoms, 6 k-points, cell with vacuum): 4 s on one H100 GPU.", "r²SCAN relaxation in a fixed cell, 4 runs (4 k-points, cell with vacuum): from 28 s (72 atoms, 6 steps) to 1.7 min (120 atoms, 6 steps) on 16 vCPUs (AMD EPYC), summing to 3.1 min.", "r²SCAN single point, 15 runs: from 13 s (48 atoms, 4 k-points, cell with vacuum) to 4.3 min (120 atoms, 28 k-points, cell with vacuum) on 16 vCPUs (AMD EPYC), summing to 20 min.", "r²SCAN single point, 3 runs: from 19 s (24 atoms, 36 k-points) to 36 s (48 atoms, 4 k-points, cell with vacuum) on 4 vCPUs (AMD EPYC), summing to 84 s.", "r²SCAN single point with band energies, 4 runs (cell with vacuum): from 32 s (72 atoms, 9 k-points, bands at 8 k-points) to 3.2 min (120 atoms, 6 k-points, bands at 17 k-points) on 16 vCPUs (AMD EPYC), summing to 5.5 min.", "r²SCAN single point with band energies (24 atoms, 16 k-points, bands at 1 k-point): 11 s on 4 vCPUs (AMD EPYC).", "HSE06 single point with band energies (24 atoms, 16 k-points, bands at 5 k-points): 42 s on 16 vCPUs (AMD EPYC).", "HSE06 single point, 4 runs (cell with vacuum): from 55 s (48 atoms, 4 k-points) to 79 s (72 atoms, 2 k-points) on 16 vCPUs (AMD EPYC), summing to 4.6 min.", "Together these used 14 vCPU-hours and 4 s of an H100.", "These runs were for 7 cuts of its faces together."]}}